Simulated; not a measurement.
{"formula": "NiTiVS4", "space_group": "Cm", "property": "orbital make-up of the electronic states", "method": {"name": "r²SCAN, with Löwdin's projections of the states", "program": "our DFT code", "known_error": "In our tests on 61 crystals, our DFT code and VASP agreed within 0.05 eV on a centre and 1 point on a share nine times in ten, but another choice of orbitals often changes a share by 10 to 60% of itself, and typically moves a centre by 0.1 eV, or by 0.3 for an early metal's d and 0.7 for a metal's p."}, "notes": ["Our DFT code projects the states on free atoms' orbitals, made orthogonal by Löwdin's method, and our own script averages over energy, so counts and shares are approximate.", "A shell's centre is the mean energy of the middle 80% of its filled states, over all its element's atoms, and its marks are the means around their 10% and 90% points. Its count includes its share of the bonds, so a formally empty shell has one too.", "The shares of the highest filled and the lowest empty state are means over any states that are degenerate with them. Those within 0.3 eV can differ, since a flatter band nearby can outweigh that state.", "The rest of the states lies in shells that aren't named, such as most elements' outer s, or in no orbital, as between the atoms. Most metals' empty p shells aren't projected on, so their neighbours' counts and shares take in part of that weight.", "The remaining notes are on the crystal's structure and ground state.", "r²SCAN's large moments can open a gap in a chalcogenide or pnictide of Fe, Co or Ni that is really a metal, as FeSe is, though a real gap may also be over twice as wide.", "r²SCAN can choose the wrong magnetic order, or give one to a crystal that really has none."], "caution": "The crystal's structure or ground state is in some doubt; see the notes after the results.", "values": {"filled_shells": {"Ni 3d": {"electrons_per_atom": 8.5, "centre_eV": -2.82, "lower_mark_eV": -5.0, "upper_mark_eV": -1.4}, "Ti 3d": {"electrons_per_atom": 2.7, "centre_eV": -3.22, "lower_mark_eV": null, "upper_mark_eV": -0.4}, "V 3d": {"electrons_per_atom": 3.8, "centre_eV": -1.92, "lower_mark_eV": -5.8, "upper_mark_eV": -0.2}, "S 3p": {"electrons_per_atom": 4.7, "centre_eV": -3.87, "lower_mark_eV": -5.9, "upper_mark_eV": -1.6}}, "shares_within_0.3_eV_of_the_valence_band_top_percent": {"V 3d": 52, "S 3p": 18, "Ti 3d": 15, "Ni 3d": 11, "the rest": 3}, "shares_within_0.3_eV_of_the_conduction_band_bottom_percent": {"Ti 3d": 35, "Ni 3d": 27, "V 3d": 22, "S 3p": 12, "the rest": 5}, "shares_of_the_highest_filled_state_percent": {"V 3d": 67, "S 3p": 19, "Ti 3d": 6, "Ni 3d": 5, "the rest": 3}, "shares_of_the_lowest_empty_state_percent": {"Ni 3d": 34, "Ti 3d": 30, "V 3d": 21, "S 3p": 11, "the rest": 4}}, "structure": {"cell": {"a": 12.567, "b": 3.399, "c": 5.973, "beta": 116.31}, "sites": [["Ni", "2a", 0, 0, 0], ["Ti", "2a", 0.257, 0, 0.286], ["V", "2a", 0.7379, 0, 0.7022], ["S", "2a", 0.1128, 0, 0.4362], ["S", "2a", 0.3665, 0, 0.0151], ["S", "2a", 0.6313, 0, 0.9679], ["S", "2a", 0.884, 0, 0.5468]], "relaxed_in": "r²SCAN", "starting_structure": "a calculated one from the Open Quantum Materials Database"}, "ground_state": {"method": "r²SCAN", "program": "our DFT code", "energy_above_hull_meV_per_atom": 5, "magnetic_order": "antiferromagnetic"}, "notes_on_the_results": {"notes": ["Part of Ti 3d lies far down, among the s bands, which pull its lower mark down to −8.3 eV, so that isn't given as a value.", "Energies are from the valence-band top, and states are counted down to −12 eV, or −17 for Ti 3d, V 3d and S 3p. A shell may have gaps between its marks, so its centre is a mean and needn't be a level. Weight in a distant band can pull a mark far out, and the centre too.", "The remaining notes are on the crystal's structure and ground state.", "In its magnetic order, a distortion shifts atoms by up to 0.01 Å, which is averaged out in the structure that is given."]}, "run_times": {"this_property": ["Our DFT code, r²SCAN single point with density of states (14 atoms, 150 k-points, 990-point k-mesh for the density of states, spin-polarised): 1.9 min on 16 vCPUs (AMD EPYC)."]}}